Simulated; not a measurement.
{"formula": "Ba2BiV2O7(PO4)", "space_group": "P2_1/c", "property": "relaxed structure and formation energy", "method": {"name": "r²SCAN", "program": "dft", "known_error": "On oxides and halides in our tests, it missed measured formation enthalpies by 0.07 eV per atom and volumes by 1% on average. Its competing phases and elements may have used any of our builds. Put on one zero, their energies agreed within 0.13 meV per atom in nine of ten, but about one magnetic run in fifty ended in another state."}, "notes": ["The values with spin–orbit coupling rest on a further run, with no atom moved. All the others leave it out. In our tests on four compounds of Pb, formation energies lay 0.12 eV per atom below measured enthalpies on average without the coupling, and 0.03 below with it.", "The hull is built from a list of measured and predicted phases of these elements, in the same method. Most of those were relaxed by a learned potential and then loosely by DFT, which in a few left the potential's cell as it was.", "In our tests the cohesive energies of 22 transition metals missed by 0.4 eV per atom on average, and a compound carries its elements' errors in proportion.", "Without spin–orbit coupling, which lowers free atoms of Tl, Pb, Bi and Po, the cohesive energy is too high.", "A label such as Ba1 counts that element's sites, in the structure's order.", "Our list of phases has no other structure of this formula, so none was compared.", "The relaxed crystal is itself among the listed phases, one from the Materials Project.", "With spin–orbit coupling a gap in r²SCAN is usually too narrow, so it needn't be nearer the real one than the gap without."], "caution": "Some of these results are doubtful; see the notes after them.", "structure": {"cell": {"a": 12.272, "b": 7.726, "c": 10.928, "beta": 103.06}, "sites": [["Ba", "4e", 0.0538, 0.2473, 0.3891], ["Ba", "4e", 0.2784, 0.732, 0.9454], ["Bi", "4e", 0.4966, 0.5007, 0.72], ["V", "4e", 0.1843, 0.0175, 0.174], ["V", "4e", 0.1879, 0.02, 0.6708], ["P", "4e", 0.4053, 0.246, 0.4779], ["O", "4e", 0.1103, 0.5582, 0.7728], ["O", "4e", 0.1149, 0.5596, 0.0355], ["O", "4e", 0.1219, 0.5565, 0.533], ["O", "4e", 0.1274, 0.5554, 0.2812], ["O", "4e", 0.1694, 0.2488, 0.1674], ["O", "4e", 0.3013, 0.1362, 0.4502], ["O", "4e", 0.3158, 0.569, 0.7167], ["O", "4e", 0.3207, 0.5606, 0.1954], ["O", "4e", 0.3835, 0.0579, 0.9791], ["O", "4e", 0.4796, 0.2161, 0.378], ["O", "4e", 0.4846, 0.2037, 0.6103]], "relaxed_in": "r²SCAN", "before_relaxation": {"source": "a calculated one from the Materials Project", "space_group": "P2_1/c", "cell": {"a": 12.46, "b": 7.831, "c": 11.087, "beta": 102.83}, "sites": [["Ba", "4e", 0.0547, 0.248, 0.3892], ["Ba", "4e", 0.277, 0.7334, 0.9448], ["Bi", "4e", 0.4986, 0.5014, 0.7303], ["V", "4e", 0.185, 0.0179, 0.1746], ["V", "4e", 0.188, 0.0185, 0.6703], ["P", "4e", 0.4053, 0.2478, 0.4767], ["O", "4e", 0.1088, 0.5584, 0.7724], ["O", "4e", 0.1129, 0.5602, 0.0348], ["O", "4e", 0.124, 0.5552, 0.5319], ["O", "4e", 0.1284, 0.5577, 0.2826], ["O", "4e", 0.1696, 0.2497, 0.1687], ["O", "4e", 0.3031, 0.1364, 0.4516], ["O", "4e", 0.3167, 0.5686, 0.7194], ["O", "4e", 0.3205, 0.5645, 0.1908], ["O", "4e", 0.3824, 0.0587, 0.9728], ["O", "4e", 0.481, 0.2124, 0.3791], ["O", "4e", 0.4835, 0.2098, 0.6102]]}}, "values": {"formation_energy_eV_per_atom": -2.712, "energy_above_hull_meV_per_atom": 7, "cohesive_energy_eV_per_atom": 5.67, "band_gap_eV": 3.49, "gap_is_direct": true, "least_direct_gap_eV": 3.49, "density_g_per_cm3": 5.22, "volume_Å3_per_atom": 14.84, "magnetic_order": "none", "formation_energy_with_spin_orbit_eV_per_atom": -2.679, "band_gap_with_spin_orbit_eV": 3.32, "least_direct_gap_with_spin_orbit_eV": 3.32, "dimensions_of_bonding": 3, "is_polar": false, "nearest_neighbours_Å": {"P–O": 1.51, "V–O": 1.66, "Bi–O": 2.27, "Ba–O": 2.77}, "neighbours": {"Ba1": "11 O at 2.80 to 3.08 Å", "Ba2": "12 O at 2.77 to 3.31 Å", "Bi": "8 O at 2.27 to 2.92 Å", "V1 and V2": "4 O at 1.66 to 1.80 Å [VO₄ tetrahedron, angles 106 to 119°]", "P": "4 O (1 at 1.51, 1 at 1.54 and 2 at 1.59 Å)", "O1, O2, O3 and O4": "1 V at 1.66 to 1.67 Å and 3 Ba at 2.77 to 2.96 Å", "O5": "2 V at 1.80 Å (167° apart) and 2 Ba at 3.05 and 3.07 Å", "O6": "1 P at 1.51 Å and 2 Ba at 2.86 and 3.08 Å", "O7": "1 V at 1.71 Å, 1 Bi at 2.27 Å (V–O–Bi 140°) and 2 Ba at 2.93 and 3.28 Å", "O8": "1 V at 1.71 Å, 1 Bi at 2.27 Å (V–O–Bi 144°) and 2 Ba at 2.97 and 3.31 Å", "O9": "1 P at 1.54 Å, 2 Bi at 2.72 and 2.92 Å and 1 Ba at 2.81 Å", "O10 and O11": "1 P at 1.59 Å, 2 Bi at 2.40 to 2.58 Å and 1 Ba at 3.11 to 3.16 Å"}, "shortest_distances_of_other_pairs_Å": {"Ba–V": 3.51, "V–V": 3.57, "Bi–V": 3.75, "Bi–Bi": 3.92}, "lowest_mixture_of_other_formulas": [{"formula": "Ba2BiV3O11", "space_group": "P2_1/c", "share_of_atoms": 0.6, "formation_energy_eV_per_atom": -2.733, "structure_is_from": "the Materials Project"}, {"formula": "Ba3Bi2(PO4)4", "space_group": "C2/c", "share_of_atoms": 0.294, "formation_energy_eV_per_atom": -2.653, "structure_is_from": "the Materials Project"}, {"formula": "BaVO2(PO4)", "space_group": "P2_1/c", "share_of_atoms": 0.106, "formation_energy_eV_per_atom": -2.826, "structure_is_from": "the Materials Project"}], "energy_above_that_mixture_meV_per_atom": 7}, "notes_on_the_results": {"notes": ["DFT reaches this structure both by itself and after a learned potential has taken the relaxation's first steps. No distortion of lower symmetry was looked for, except any that an order of spins or orbitals brings, so the crystal may be unstable against one.", "Through its 11 O, Ba1 shares a face with 1 Ba, edges with 7 Ba and 6 V, and corners with 2 Ba and 1 P. Through its 12 O, Ba2 shares faces with 1 Ba and 2 Bi, edges with 5 Ba, 2 Bi, 4 V and 1 P, and corners with 2 P. Through its 8 O, Bi shares faces with 2 Ba, edges with 2 Ba, 3 Bi and 2 P, and corners with 2 V and 2 P. Through its 4 O, each V shares edges with 5 Ba, and corners with 1 Bi and 1 V (V–O–V 167°). Through its 4 O, P shares edges with 1 Ba and 2 Bi, and corners with 3 Ba and 2 Bi.", "The formation energy is relative to bcc Ba, rhombohedral Bi, bcc V, black P (measured enthalpies usually start from red P or else from white P, which lies higher) and O₂ molecules.", "No moments survive from a start with parallel spins.", "The band gap is direct, at a point near k = (0.47, 0.3, 0). The valence bands are as high at a point near k = (0, 0.2, 0), to within 0.01 eV. Here k is in the reciprocal axes of the conventional cell.", "Its band edges weren't searched for again with spin–orbit coupling, so its gap with that may be too wide.", "Without spin–orbit coupling, a wide gap in r²SCAN of an oxide of Bi is typically within about 10% of the measured edge of absorption."]}, "run_times": {"relaxation_and_ground_state": ["The learned potential PET-OMat, first guess at the structure, which DFT may not use (68 atoms): 16 s on 4 vCPUs (Intel Xeon).", "r²SCAN single point, 2 runs (68 atoms): 4 s (50 k-points) and 4 s (12 k-points, spin-polarised) on one H100 GPU.", "r²SCAN single point (68 atoms, 12 k-points, spin-polarised): 39 s on 16 vCPUs (Intel Xeon).", "r²SCAN single point (68 atoms, 8 k-points): 43 s on 4 vCPUs (Intel Xeon 6975P-C).", "r²SCAN relaxation (68 atoms, 12 k-points, 9 steps): 52 s on 16 vCPUs (AMD EPYC).", "r²SCAN relaxation (68 atoms, 8 k-points, 7 steps): 5 s on one H100 GPU.", "r²SCAN single point with band energies, 2 runs (68 atoms, 12 k-points): 41 s (bands at 36 k-points) and 2.2 min (bands at 58 k-points) on 16 vCPUs (Intel Xeon).", "r²SCAN single point with band energies (68 atoms, 12 k-points, bands at 30 k-points): 2.3 min on 4 vCPUs (Intel Xeon 6975P-C).", "r²SCAN+SOC single point with band energies (68 atoms, 8 k-points, bands at 15 k-points): 74 s on 16 vCPUs (AMD EPYC).", "Together these used 1.7 vCPU-hours and 13 s of an H100."]}}